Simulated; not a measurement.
{"formula": "Cs2IrF7", "space_group": "C2/c", "property": "Bader charges", "method": {"name": "r²SCAN, with Bader's analysis of the density", "program": "our DFT code", "known_error": "In our tests on over 100 crystals, our DFT code's and VASP's mean charges of an element differed by 0.01 e in the median, and by about 0.3 e at most, in perchlorates, where our DFT code's match a calculation with all the electrons."}, "notes": ["Sites are numbered by element in the order of the structure's list, and are given only where an element's atoms differ by 0.05 e or more.", "A Bader charge is not an oxidation state: in a salt it's usually smaller, and in an alloy it also counts how the atoms share the space.", "Our own script averages the atoms' charges, and gives any maximum of the density on a bond between two like atoms of a non-metal or metalloid to those atoms.", "The values leave out spin–orbit coupling.", "The remaining notes are on the crystal's structure and ground state.", "In our tests on compounds of Rh, Ir, Pd, Pt or Au with oxygen or a halogen, the gap in r²SCAN was typically 30 to 50% narrower than HSE06's, which may itself be too wide.", "With spin–orbit coupling a gap in r²SCAN is usually too narrow, so it needn't be nearer the real one than the gap without."], "values": {"mean_charges_e": {"Cs": 0.94, "Ir": 2.43, "F": -0.62}, "charges_of_unlike_sites_e": {"F1": -0.6, "F2": -0.6, "F3": -0.59, "F4": -0.67}, "mean_basin_volumes_Å3": {"Cs": 34.8, "Ir": 10.5, "F": 14.7}}, "structure": {"cell": {"a": 14.977, "b": 6.304, "c": 10.453, "beta": 132.1}, "sites": [["Cs", "8f", 0.1705, 0.0387, 0.0836], ["Ir", "4e", 0, 0.4772, 0.25], ["F", "4e", 0, 0.17, 0.25], ["F", "8f", 0.0654, 0.2726, 0.7281], ["F", "8f", 0.0742, 0.3835, 0.1646], ["F", "8f", 0.1584, 0.4722, 0.4888]], "relaxed_in": "r²SCAN", "starting_structure": "a calculated one from the Alexandria database"}, "ground_state": {"method": "r²SCAN", "program": "our DFT code", "energy_above_hull_meV_per_atom": 23, "magnetic_order": "none"}, "run_times": {"this_property": ["Our DFT code, r²SCAN single point with Bader charges (20 atoms, 108 k-points): 18 s on 16 vCPUs (Intel Xeon)."]}}